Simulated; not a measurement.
{"formula": "Sc2RhAg", "space_group": "P4/mmm", "property": "Bader charges", "method": {"name": "r²SCAN, with Bader's analysis of the density", "program": "our DFT code", "known_error": "In our tests on over 100 crystals, our DFT code's and VASP's mean charges of an element differed by 0.01 e in the median, and by about 0.3 e at most, in perchlorates, where our DFT code's match a calculation with all the electrons."}, "notes": ["A Bader charge is not an oxidation state: in a salt it's usually smaller, and in an alloy it also counts how the atoms share the space.", "Our own script averages the atoms' charges, and gives any maximum of the density on a bond between two like atoms of a non-metal or metalloid to those atoms.", "Electrons between the atoms, as in an electride, count as an atom's unless the density has a maximum there."], "caution": "The crystal's structure or ground state is in some doubt; see the notes after the results.", "values": {"mean_charges_e": {"Sc": 1.56, "Rh": -1.83, "Ag": -1.29}, "mean_basin_volumes_Å3": {"Sc": 11.1, "Rh": 25.1, "Ag": 25.6}}, "structure": {"cell": {"a": 3.242, "c": 6.939}, "sites": [["Sc", "2g", 0, 0, 0.2299], ["Rh", "1c", 0.5, 0.5, 0], ["Ag", "1d", 0.5, 0.5, 0.5]], "relaxed_in": "r²SCAN", "starting_structure": "a calculated one from the Alexandria database"}, "ground_state": {"method": "r²SCAN", "program": "our DFT code", "energy_above_hull_meV_per_atom": 12, "magnetic_order": "none"}, "notes_on_the_results": {"notes": ["The remaining notes are on the crystal's structure and ground state.", "The crystal's relaxation began in space group Pmmm with 4 atoms in the primitive cell, and ended within 0.03 Å of the higher symmetry of space group P4/mmm.", "Learned potentials relaxed some other structures of this formula and put them higher, and DFT didn't calculate them, so one may still be lower."]}, "run_times": {"this_property": ["Our DFT code, r²SCAN single point with Bader charges (4 atoms, 2,940 k-points): 27 s on 4 vCPUs (AMD EPYC)."]}}